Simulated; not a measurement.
{"formula": "C10H12I4N2Pb", "space_group": "P2_1/c", "property": "spin–orbit splittings at the band edges", "method": {"name": "r²SCAN with spin–orbit coupling", "program": "dft", "known_error": "In our tests on 11 semiconductors with no atom heavier than tellurium, r²SCAN's split-off energies were typically 5% under the measured ones (in Carrier and Wei, arXiv:cond-mat/0403409), while its gaps are usually too narrow, and its spin splittings have had only one test against measurement (Sakano et al., arXiv:1205.3005)."}, "notes": ["The bands, and so the gap, were made self-consistent with spin–orbit coupling, with no atom moved.", "The crystal has an inversion, which with time reversal keeps every level twofold, so no band's spins are split.", "Coordinates of k are in the reciprocal axes of the conventional cell.", "The remaining notes are on the crystal's structure and ground state.", "Without spin–orbit coupling, the gap in r²SCAN+rVV10 of a halide of Tl or Pb is typically about 10% too narrow.", "With spin–orbit coupling a gap in r²SCAN+rVV10 is usually too narrow, so it needn't be nearer the real one than the gap without."], "caution": "The crystal's structure or ground state is in some doubt; see the notes after the results.", "structure": {"cell": {"a": 10.997, "b": 8.97, "c": 8.735, "beta": 90.28}, "sites": [["N", "4e", 0.2404, 0.0985, 0.4063], ["H", "4e", 0.1546, 0.065, 0.4363], ["H", "4e", 0.1999, 0.6093, 0.1159], ["H", "4e", 0.2474, 0.2127, 0.4307], ["H", "4e", 0.2486, 0.0846, 0.2879], ["H", "4e", 0.3545, 0.754, 0.2591], ["H", "4e", 0.429, 0.2161, 0.2877], ["Pb", "2a", 0, 0, 0], ["C", "4e", 0.2958, 0.5905, 0.0947], ["C", "4e", 0.3322, 0.0133, 0.4898], ["C", "4e", 0.3838, 0.6729, 0.1754], ["C", "4e", 0.456, 0.0429, 0.4585], ["C", "4e", 0.4949, 0.1505, 0.351], ["I", "4e", 0.0084, 0.6857, 0.8167], ["I", "4e", 0.2884, 0.0332, 0.0145]], "relaxed_in": "r²SCAN+rVV10", "starting_structure": "a measured one from the Crystallography Open Database"}, "values": {"r²SCAN_gap_without_the_coupling_eV": 2.36, "r²SCAN_gap_with_the_coupling_eV": 1.52, "valence_top_at": "zone-boundary point k = (0.5, 0, 0)", "conduction_bottom_at": "zone-boundary point k = (0.5, 0, 0)", "valence_spin_splitting_meV": 0, "valence_spin_splitting_coefficient_α_eV_Å": 0, "conduction_spin_splitting_meV": 0, "conduction_spin_splitting_coefficient_α_eV_Å": 0}, "ground_state": {"method": "r²SCAN+rVV10", "program": "dft", "energy_above_hull_meV_per_atom": 130, "magnetic_order": "none"}, "notes_on_the_results": {"notes": ["Without the coupling, neither edge is a threefold level that lies clear of the other bands, so no split-off energy is given.", "The remaining notes are on the crystal's structure and ground state.", "The ground state's band edges weren't searched for again with spin–orbit coupling, so its gap with that may be too wide."]}, "run_times": {"this_property": ["r²SCAN single point, 2 runs (58 atoms): 10 s (12 k-points) and 20 s (54 k-points) on 16 vCPUs (AMD EPYC).", "r²SCAN single point with band energies, 4 runs (58 atoms, 12 k-points): from 11 s (bands at 6 k-points) to 39 s (bands at 59 k-points) on 16 vCPUs (AMD EPYC), summing to 81 s.", "r²SCAN+SOC single point with band energies (58 atoms, 12 k-points, with a search for the band edges over many further k-points): 49 s on 16 vCPUs (AMD EPYC).", "Together these used 43 vCPU-minutes."]}}